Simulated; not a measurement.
{"formula": "Al2Te5", "space_group": "C2/m", "property": "point defect", "of": {"defect": "Se on Te's site", "site": ["Te", "4i", 0.182, 0, 0.607]}, "method": {"name": "HSE06 supercell at one k-point, with the atoms held where r²SCAN+rVV10 left them after a search in PBEsol, and corrected for its size", "program": "VASP 6.6.1, with our DFT code for the band gap and the permittivities, and pydefect 0.10.1 for the correction", "known_error": "This sort of defect wasn't checked systematically, but donors' levels deeper than 0.1 eV were 0.3 eV from measured ones on average, and anion vacancies' 0.5 eV."}, "notes": ["Charges from +2 to −2 were calculated, in a supercell of 49 atoms whose images lie 9.9 Å apart. There, at one mean-value k-point, away from Γ, VASP relaxed 16 defect structures with PBEsol, and then, with r²SCAN+rVV10, the best at each charge that the defect held. A relaxation stops, often at its first step in the second functional, once it is predicted to gain under 4 meV more in the first or 8 meV in the second, and that gain is counted. One that runs out of steps may have up to 50 meV left. The size correction (after Kumagai and Oba) uses a static permittivity of 8 to 55 by axis. Of three sites it is on the one that is lowest at a charge of 0, by 0.23 and 0.70 eV in PBEsol. Its other charges were started only there, and on another site its levels may differ.", "An electron that might trap itself beside it wasn't sought. Only the nearest neighbours are listed, so longer bonds may be left out.", "The remaining notes are on the crystal's structure and ground state.", "Without spin–orbit coupling, a narrow gap in r²SCAN+rVV10 of a compound of Sb, Te, Hg or Tl can be too wide as well as too narrow."], "values": {"host_band_gap_eV": 1.43, "stable_charges": [0], "transition_levels": []}, "structure": {"cell": {"a": 13.705, "b": 4.168, "c": 9.945, "beta": 126.79}, "sites": [["Al", "4i", 0.3726, 0, 0.5972], ["Te", "2a", 0, 0, 0], ["Te", "4i", 0.182, 0, 0.607], ["Te", "4i", 0.4116, 0, 0.1242]], "relaxed_in": "r²SCAN+rVV10", "starting_structure": "a calculated one from the Materials Project"}, "ground_state": {"method": "r²SCAN+rVV10", "program": "our DFT code", "energy_above_hull_meV_per_atom": 0, "magnetic_order": "none"}, "notes_on_the_results": {"notes": ["VASP then ran HSE06 on one of the defect's structures and on the perfect cell, with the atoms held. Those are the states that were stable in r²SCAN or might become so, and the hybrid hasn't tested any other charge. The valence-band top is the perfect cell's highest level, moved by r²SCAN's step from its k-point to the true top, and the gap of 1.4 eV is HSE06's by our DFT code. These values leave out spin–orbit coupling, which narrows the ground state's gap by 0.03 eV.", "The defect is neutral at every Fermi level, with no level found in the gap. No positive state was found to be stable in the gap. No negative state was found to be stable in the gap.", "Counting from the valence-band top, the study from r²SCAN+rVV10's energies, in the same gap, has no level in the gap.", "At a charge of 0, it has 3 Al at 2.46 to 2.49 Å, where Te had 3 Al at 2.68 Å, and lies 0.3 Å off the site."]}, "run_times": {"this_property": ["Our DFT code, r²SCAN single point, 2 runs (7 atoms): 9 s (48 k-points) and 14 s (180 k-points) on 4 vCPUs (AMD EPYC).", "Our DFT code, r²SCAN single point with band energies, 4 runs (7 atoms): from 9 s (48 k-points, bands at 10 k-points) to 16 s (48 k-points, bands at 61 k-points) on 4 vCPUs (AMD EPYC), summing to 54 s.", "Our DFT code, HSE06 single point with band energies (7 atoms, 81 k-points, bands at 8 k-points): 2.5 min on 16 vCPUs (AMD EPYC).", "Our DFT code, r²SCAN DFPT Γ-point phonons, permittivity and Born charges with their ground state (7 atoms, 81 k-points, 192-point k-mesh for the density and further k-points of its own for the field's response): 77 s on 16 vCPUs (AMD EPYC).", "pydefect, finite-size charge corrections, 14 runs: 2 to 4 s each on 4 vCPUs, summing to 42 s.", "Its runs, timed or not, include those on the perfect crystal, and the semilocal search for the defect's structures."]}}